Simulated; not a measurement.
{"formula": "ZnSb2F12", "space_group": "P-1", "property": "band gap", "method": {"name": "HSE06, without phonons or spin–orbit coupling, but for the values that name the coupling", "program": "dft"}, "notes": ["The change that spin–orbit coupling makes to the gap is from HSE06 made self-consistent with it.", "Coordinates of k are in the reciprocal axes of the conventional cell."], "values": {"band_gap_eV": 6.57, "gap_type": "indirect", "valence_top_at": "zone-boundary point k = (0, 0, 0.5)", "conduction_bottom_at": "Γ", "least_direct_gap_eV": 6.6, "least_direct_gap_at": "Γ", "band_gap_with_spin_orbit_eV": 6.57, "gap_type_with_spin_orbit": "indirect, but nearly direct", "least_direct_gap_with_spin_orbit_eV": 6.6}, "structure": {"cell": {"a": 4.925, "b": 5.368, "c": 8.499, "alpha": 74.48, "beta": 89.79, "gamma": 62.98}, "sites": [["Zn", "1a", 0, 0, 0], ["Sb", "2i", 0.2621, 0.5117, 0.7331], ["F", "2i", -0.0002, 0.7324, 0.8714], ["F", "2i", 0.036, 0.2588, 0.4489], ["F", "2i", 0.068, 0.2632, 0.8011], ["F", "2i", 0.4539, 0.7454, 0.7134], ["F", "2i", 0.4595, 0.7435, 0.061], ["F", "2i", 0.4606, 0.7447, 0.3698]], "relaxed_in": "r²SCAN+rVV10", "starting_structure": "a guess, made by putting other elements into another crystal's structure, and relaxing or resizing it with learned potentials"}, "ground_state": {"method": "r²SCAN+rVV10", "program": "dft", "energy_above_hull_meV_per_atom": 0, "band_gap_eV": 5.03, "band_gap_with_spin_orbit_eV": 5.03, "magnetic_order": "none"}, "notes_on_the_results": {"on_the_method": {"known_error": "In our tests on 19 halides to which it gave over 6 eV, HSE06 was 2 eV narrower than the measured gap on average."}}, "run_times": {"this_property": ["HSE06 single point with band energies, 2 runs (15 atoms, bands at 1 k-point): 11 s (18 k-points) and 14 s (32 k-points) on 16 vCPUs (AMD EPYC).", "HSE06+SOC single point with band energies (15 atoms, 18 k-points, bands at 1 k-point): 77 s on 16 vCPUs (AMD EPYC).", "Together these used 27 vCPU-minutes."]}}